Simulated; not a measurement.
{"step": "Ni(tmeda)Cl* → Ni(tmeda)* + Cl*", "abbreviations": {"tmeda": "tetramethylethylenediamine, C6H16N2"}, "face": "δ-Ni₂Si(100)", "about": "Part of a network of reactions for the thermal atomic layer deposition of Ni2Si on itself. The slab was cut from the crystal at rev-vdW-DF2's lattice (a = 5.016, b = 3.715, c = 7.040 Å), and is 6.9 Å thick, with its lowest 44% of atoms held and Ni outermost. In rev-vdW-DF2 it had the lowest surface energy, by only 1 to 3%, of 57 endings of 9 low-index faces that aren't polar, each in its smallest cell, at chemical potentials midway between those of the film's equilibria with its two neighbouring solids. In rev-vdW-DF2's tests of this slab with Cl, CO and an adatom, a finer k-mesh than the energies' moved an energy of adsorption by up to 0.007 eV (0.5%), a wider cell (where the site was the same) by 0.009 eV (0.7%), and more held layers by 0.07 eV (5.0%), where the percentages are of those energies' mean size. The film is taken to be this form of the crystal, though it may grow in another, or be amorphous.", "method": "Plane-wave PAW DFT in our DFT code. rev-vdW-DF2 made the structures and vibrations, from starts that learned potentials proposed, and r²SCAN+rVV10, optB88-vdW and RPBE are single points on those structures. optB88-vdW is close kin to rev-vdW-DF2, so their agreement shows little, and RPBE has no dispersion, so it binds large fragments too weakly. A star marks what is adsorbed. Each fragment is alone in its cell on a clean face, where a film that grows is crowded and rough. Energies are electronic, with no zero-point energy unless they say so. The slab is Ni72Si36, with its lowest 48 atoms held, in a cell of 1.57 nm² by 25 Å, with a dipole correction. Its k-mesh is 2×2 shifted for structures and 2×2 shifted for energies, which are extrapolated from a Gaussian smearing of 0.2 eV. Each energy had a search for lower electronic states. rev-vdW-DF2's also tested for a magnet, and the other methods have spin only where it found one. Wavenumbers are with the slab held still, so by the reduced mass the stretch of a bond to one of its atoms is too low, by up to about half where that atom is much the lighter. Reactants and products are each at their lowest found, and apart, from runs that aren't among those timed here. Atoms count as bonded within 1.22 times the sum of their covalent radii plus 0.1 Å, and hollows of different stacking aren't told apart.", "search": "The learned potential PET-MAD began 18 scans and 40 guesses with the bonds half made, and refined the lowest, which it also tried at 24 other places. Another learned potential climbed from 32 copies of the lowest tops. A second search began from a low pose of Ni(tmeda)Cl* that DFT had relaxed. DFT tried 6 of the lowest paths, and a lower one may exist. Moves between sites and conformers are taken to be faster than the step. One calculator jumped between all these structures, which is the likely cause of any warning on its trajectory's energy.", "known_errors": ["Against 15 barriers of small molecules on Ru, Rh, Ir and NiAl, derived from measurements (three are those of functionals that match molecular beams, one of them RPBE), the mean absolute error was 0.41 eV (46% of the mean size) in rev-vdW-DF2, 0.50 (55%) in r²SCAN+rVV10, 0.35 (39%) in optB88-vdW and 0.16 (18%) in RPBE. On average rev-vdW-DF2 put the 7 from the gas 0.56 eV (77%) too low, the 5 splittings on the surface 0.29 eV (31%) too low and the 3 recombinations 0.28 eV (22%) too high. In rev-vdW-DF2, 29 differences between them of over 0.2 eV (0.87 on average) were 58% off, and 86% had the right sign. So rev-vdW-DF2 missed our pass mark (0.2 eV and 25%, with differences under 50% off and 85% right in sign). RPBE met it. Trends between faces are barely tested. No measured case had a halogen, a precursor or a large ligand, or was on Mo or a silicide.", "In all 26 whole reactions that were checked against tabulated enthalpies (of metal halides, carbonyls and RuO₄), all four methods put the way from the gaseous precursor to the film too far uphill, by a mean 1.6 to 1.9 eV a molecule (47% to 57% of the mean size). Their spread doesn't show this error, and how it's shared among the steps is unknown.", "A random 162 steps were searched again on PET-MAD alone, about three times as hard and from another seed. In rev-vdW-DF2 its top was over 0.1 eV lower (about 14% of a typical barrier) in 24, and that much higher in 11. Only 10 of the lower ones were converged saddles that lead to the products, and those were at most 0.5 eV lower.", "As a test of the program alone, VASP made r²SCAN+rVV10 single points on the same structures for 1099 steps of smaller fragments without spin. Its barriers differed from our DFT code's by a mean 0.004 eV (0.6% of their mean size), and by at most 0.03."], "outcome": "The top is a saddle that was converged on DFT's forces, with a negative curvature along its mode. DFT relaxations from its two sides gave the structures before and after it. Those could stop at 0.05 eV/Å, so either may be a shelf and no true minimum.", "top_above_the_reactants_eV": {"rev-vdW-DF2": -0.03, "r²SCAN+rVV10": 0.01, "optB88-vdW": -0.05, "RPBE": -0.03, "range": "0.06 eV, of values near zero (0.06 eV without RPBE)"}, "reaction_energy_eV": {"rev-vdW-DF2": -0.43, "r²SCAN+rVV10": -0.38, "optB88-vdW": -0.5, "RPBE": -0.48, "range": "0.12 eV, 27% of their mean size (0.12 eV without RPBE)", "signs": "agree"}, "rates": {"about": "By transition-state theory, at kT/h over the highest in free energy of the top and the two sides, with no tunnelling, diffusion or count of equivalent paths. Where two fragments meet, a constant is per site, and is to be multiplied by both coverages. The adsorbate's atoms vibrate harmonically on a rigid slab, with imaginary modes and those under 50 cm⁻¹ raised to that, which understates the entropy of what is loosely bound.", "°C": [200, 300, 400], "forward": {"rev-vdW-DF2_zero_point_change_to_the_top_eV": 0.01, "rev-vdW-DF2_prefactor_over_the_top_at_300_°C_per_s": "2.1e+12", "log10_rate_constant_per_s": {"rev-vdW-DF2": [12.5, 12.5, 12.5], "r²SCAN+rVV10": [12.1, 12.1, 12.2], "optB88-vdW": [12.7, 12.6, 12.6], "RPBE": [12.5, 12.5, 12.4], "range": [0.6, 0.5, 0.4], "range_without_RPBE": [0.6, 0.5, 0.4]}}, "backward": {"rev-vdW-DF2_zero_point_change_to_the_top_eV": -0.01, "rev-vdW-DF2_prefactor_over_the_top_at_300_°C_per_s": "3.9e+12", "log10_rate_constant_per_s": {"rev-vdW-DF2": [8.4, 9.1, 9.7], "r²SCAN+rVV10": [8.5, 9.2, 9.8], "optB88-vdW": [7.9, 8.7, 9.3], "RPBE": [7.9, 8.7, 9.3], "range": [0.6, 0.5, 0.5], "range_without_RPBE": [0.6, 0.5, 0.5]}}}, "in_rev-vdW-DF2": {"apart": {"Ni(tmeda)Cl*": "Ni to 2 Ni and 2 Si; N to 1 Ni; Cl to 2 Ni", "Ni(tmeda)*": "Ni to 3 Ni and 3 Si; N to 1 Ni", "Cl*": "Cl to 2 Ni"}, "along_the_path": {"before": {"eV_against_the_top_on_the_structures_mesh": -0.01, "parting_Ni1–Cl26_Å": 2.42, "bonded": "Ni to 2 Ni and 2 Si; N to 1 Ni; Cl to 2 Ni"}, "top": {"eV_against_the_top_on_the_structures_mesh": 0.0, "parting_Ni1–Cl26_Å": 2.65, "bonded": "Ni to 2 Ni and 2 Si; N to 1 Ni; Cl to 2 Ni"}, "after": {"eV_against_the_top_on_the_structures_mesh": -0.29, "parting_Ni1–Cl26_Å": 4.02, "bonded": "Ni to 3 Ni and 3 Si; N to 1 Ni; Cl to 2 Ni"}}, "at_the_top": {"bonds_to_the_slab_Å": {"Ni1–Si(s)": [2.23, 2.38], "Ni1–Ni(s)": [2.62, 2.64], "N17–Ni(s)": [2.06], "Cl26–Ni(s)": [2.3, 2.4]}, "own_bonds_Å": {"Ni1–N6": 2.2, "C2–N6": 1.49, "N6–C7": 1.48, "N6–C11": 1.49, "C11–C14": 1.52, "C14–N17": 1.5, "N17–C18": 1.49, "N17–C22": 1.48, "Ni1–Cl26": 2.65}, "bader_charge_e": -0.26, "bader_charges_e": {"Ni1": 0.14, "C2": 0.28, "N6": -0.92, "C7": 0.29, "C11": 0.28, "C14": 0.28, "N17": -0.92, "C18": 0.29, "C22": 0.29, "Cl26": -0.54}, "work_function_eV": {"clean": 4.96, "with_it": 3.84}, "d_band_centre_of_the_bonded_atoms_when_clean_eV": -1.52, "largest_move_of_a_slab_atom_Å": 0.43, "wavenumbers_cm-1": "59i 53 63 66 109 121 133 141 150 181 191 204 211 216 237 265 295 303 311 318 333 356 433 446 471 500 534 789 807 847 957 959 993 1004 1055 1067 1082 1094 1120 1133 1170 1173 1213 1219 1264 1295 1335 1378 1385 1393 1409 1411 1416 1419 1426 1429 1441 1441 1444 1448 1453 1461 2857 2876 2882 2883 2888 2892 2900 2939 2955 3003 3006 3007 3023 3045 3048 3080", "structure_Å": "Ni1 0.00 0.00 0.61; C2 -1.49 1.27 2.90; H3 -2.23 1.64 2.18; H4 -1.94 1.26 3.91; H5 -0.62 1.93 2.90; N6 -1.09 -0.12 2.52; C7 -0.14 -0.63 3.54; H8 0.20 -1.64 3.26; H9 0.73 0.03 3.57; H10 -0.61 -0.66 4.54; C11 -2.36 -0.89 2.55; H12 -2.93 -0.56 3.44; H13 -2.93 -0.59 1.65; C14 -2.22 -2.40 2.59; H15 -2.01 -2.73 3.63; H16 -1.39 -2.74 1.95; N17 -3.45 -3.11 2.13; C18 -4.65 -2.63 2.86; H19 -4.51 -2.73 3.95; H20 -4.87 -1.59 2.61; H21 -5.51 -3.24 2.55; C22 -3.27 -4.55 2.45; H23 -2.38 -4.93 1.91; H24 -4.14 -5.12 2.12; H25 -3.13 -4.68 3.54; Cl26 1.49 1.89 1.72; Ni(s) -0.32 -0.80 -1.89; Ni(s) 0.98 1.26 -1.47; Si(s) 1.87 -0.77 -0.64; Si(s) -1.28 1.27 -0.72; Ni(s) -3.78 -2.87 0.11; Ni(s) 2.94 1.20 0.06; Ni(s) 0.13 2.99 0.08"}}, "notes": ["Whatever has over nine atoms other than H is in a wider cell than the rest. Each energy is taken against its own cell's clean slab.", "In optB88-vdW the top lies below the reactants or the products, so the barrier is only the rise to the higher of those."], "run_times": ["a search for a fragment's poses with the learned potential PET-MAD (134 atoms): 1,389 s on 16 vCPUs (AMD EPYC).", "a search for a step's saddles with the learned potential PET-MAD, 2 runs (134 atoms): 762 to 1,527 s each on 16 vCPUs (AMD EPYC).", "rev-vdW-DF2 search for a saddle and its ends in our DFT code, with the learned potential PET-MAD choosing the steps, 3 runs (134 atoms): 937 to 3,690 s each on 16 vCPUs (Intel Xeon).", "rev-vdW-DF2 relaxation of a slab in our DFT code (108 atoms): 70 s on 16 vCPUs (AMD EPYC).", "rev-vdW-DF2 single point on a slab in our DFT code, with a search for lower electronic states, 3 runs (108 to 134 atoms): 65 to 739 s each on 16 vCPUs (AMD EPYC).", "r²SCAN+rVV10 single point on a slab in our DFT code, with a search for lower electronic states, 2 runs (108 to 134 atoms): 272 to 543 s each on 16 vCPUs (AMD EPYC, Intel Xeon).", "optB88-vdW single point on a slab in our DFT code, with a search for lower electronic states, 2 runs (108 to 134 atoms): 76 to 116 s each on 16 vCPUs (AMD EPYC, Intel Xeon).", "RPBE single point on a slab in our DFT code, with a search for lower electronic states, 2 runs (108 to 134 atoms): 42 to 70 s each on 16 vCPUs (AMD EPYC).", "searches for saddles and their ends with a learned potential, and not DFT (134 atoms): 28 s on one shared H100.", "rev-vdW-DF2 force constants of an adsorbate by finite differences in our DFT code, 5 runs (134 atoms): 902 to 2,486 s each on 16 vCPUs (AMD EPYC, Intel Xeon)."]}